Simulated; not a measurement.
{"formula": "CdZnS2", "space_group": "Pmc2_1", "property": "point defect", "of": {"defect": "Zn on Cd's site"}, "method": {"name": "r²SCAN supercell at one k-point, searched from several starting structures in PBEsol, corrected for its size, and set against HSE06's band edges", "program": "VASP 6.6.1, with our DFT code for the band edges and the permittivity, and pydefect 0.10.1 for the correction", "known_error": "This sort of defect wasn't checked systematically, but donors' levels deeper than 0.1 eV were 0.4 eV from measured ones on average, and anion vacancies' 0.6 eV; formation energies were 0.5 eV off for Schottky and Frenkel pairs, nearly all in halides, and a like calculation of neutral oxygen vacancies was 0.8 eV off."}, "notes": ["Charges from +2 to −2 were calculated, in a supercell of 48 atoms whose images lie 9.5 Å apart. There, at one mean-value k-point, away from Γ, VASP relaxed 17 defect structures with PBEsol, and then, with r²SCAN, the best at each charge that the defect held. A relaxation stops, often at its first step in the second functional, once it is predicted to gain under 4 meV more in the first or 8 meV in the second, and that gain is counted. One that runs out of steps may have up to 50 meV left. The size correction (after Kumagai and Oba) uses a static permittivity of 8.6 to 9.1 by axis.", "An electron that might trap itself beside it wasn't sought. Only the nearest neighbours are listed, so longer bonds may be left out. HSE06 often makes so wide a gap too narrow, by a few tenths of an eV or, in the widest, by over 2 eV, so levels may lie further from one edge or both than is given, and one just inside the true gap may be missed. The edges' error also passes into the formation energies of charged states, and of those with a shallow or localised carrier.", "The remaining notes are on the crystal's structure and ground state.", "The gap in r²SCAN is typically 20 to 30% too narrow, by our tests."], "caution": "Some of these results are doubtful; see the notes after them.", "structure": {"cell": {"a": 3.951, "b": 6.937, "c": 6.516}, "sites": [["Cd", "2a", 0, 0.1718, 0], ["Zn", "2b", 0.5, 0.338, 0.4961], ["S", "2a", 0, 0.1803, 0.3903], ["S", "2b", 0.5, 0.3533, 0.8548]], "relaxed_in": "r²SCAN", "starting_structure": "a calculated one from the Alexandria database"}, "values": {"host_band_gap_eV": 2.62, "stable_charges": [0], "transition_levels": [], "formation_energy_with_fermi_level_at_valence_band_top_eV": {"+2": 0.89, "0": 0.05}, "formation_energy_with_fermi_level_in_mid_gap_eV": 0.05, "growth_for_these_energies": {"favours_the_defect": "most", "chemical_potentials_from_elements_at_0_K_eV": {"Zn": -0.34, "Cd": 0.0}, "in_equilibrium_with": ["the phases into which the crystal would decompose, in its place", "solid CdS from the Materials Project", "solid ZnS from the Materials Project"]}}, "ground_state": {"method": "r²SCAN", "program": "our DFT code", "energy_above_hull_meV_per_atom": 13, "magnetic_order": "none"}, "notes_on_the_results": {"notes": ["Aligned by the mean electrostatic potential, HSE06's valence-band top lies 0.42 eV below r²SCAN's, and its conduction-band bottom 0.20 eV above r²SCAN's, whose gap is 2.00 eV with the supercell's settings. Unless it is said below, a deep level stays put while those edges move, so its depth changes by that edge's shift.", "The defect is neutral at every Fermi level, with no level in the gap. No positive state was found to be stable in the gap (though the crossing (+2/0) lies only 0.42 eV inside the valence band).", "At a charge of 0, it has 4 S at 2.38 Å, where Cd had 4 S at 2.54 Å.", "These energies put the crystal 13 meV per atom above its competing phases of other formulas, which is within the functional's error, so it is taken as level with them, which narrows the chemical potentials' range or fixes them.", "Another form of this crystal is 5 meV per atom lower, so this one may be unstable to a distortion that this supercell can't hold."]}, "run_times": {"this_property": ["Our DFT code, r²SCAN single point (8 atoms, 54 k-points): 10 s on 4 vCPUs (AMD EPYC).", "Our DFT code, HSE06 single point (8 atoms, 54 k-points): 39 s on 16 vCPUs (AMD EPYC).", "Our DFT code, r²SCAN single point with band energies (8 atoms, 108 k-points, bands at 4 k-points): 12 s on 4 vCPUs (AMD EPYC).", "Our DFT code, r²SCAN DFPT Γ-point phonons, permittivity and Born charges with their ground state (8 atoms, 90 k-points, further k-points of its own for the field's response): 36 s on 16 vCPUs (AMD EPYC).", "pydefect, finite-size charge corrections, 14 runs: 2 to 3 s each on 4 vCPUs (Intel Xeon), summing to 30 s.", "Its runs, timed or not, include those on the perfect crystal, and any on an element, but not those behind its hull of competing phases."]}}